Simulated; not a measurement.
{"material": "amorphous Ta₀.₆Ba₀.₄O₁.₉ on GaN", "family": "amorphous insulators on GaN and silicon carbide", "design": {"channel": "GaN", "host": "Ta", "guest": "Ba", "share": 0.4, "nitrogen": 0}, "what": "one periodic stack of amorphous Ta₀.₆Ba₀.₄O₁.₉ and GaN(0001), with two interfaces", "formula": "Ba13Ga120Ta20H18N120O72", "method": "Quenched from the melt with the learned potential PET-MAD, and partly relaxed in r²SCAN with the channel's inner planes held. The barriers use this stack's line-up, HSE06 edges for the channel, and dielectric-dependent PBE0 edges for the vibrating glass. The channel is two mirrored halves, whose backs are capped with hydrogen and face each other across a gap.", "check_against_measurements": {"summary": "Barriers for holes were compared with 18 photoemission values from three groups, mostly of simple oxides on GaN. A change of insulator within one group's values was 0.63 eV off, against 1.03 eV for predicting no change, but among the metal oxides alone it was hardly better than predicting no change. Barriers for electrons failed the same check (1.6 eV off, no better than no change), and oxynitrides, the interface's own dipole and the other properties are unchecked.", "properties": {"barrier for holes": {"bar": "missed, with an error in a change of 0.63 eV, where 0.5 was allowed and predicting no change gives 1.03", "least_change_taken_as_resolved": "0.65 eV"}}, "failed": {"barrier for electrons": "an error in a change of 1.63 eV, against a bar of 0.50 and 1.60 for predicting no change"}}, "known_limit": "Against 12 measured cases on GaN and SiC, ten of this method's conduction edges were within about 0.8 eV, as often high as low. MgO's was about 3 eV too low, and that of an oxide of Al and Ti 1.5 eV too high. So a change in the barrier for electrons between insulators was no better than predicting none.", "caveats": ["By our own rule, a cell is partly crystallised if its cations' strongest Bragg peak is over half a perfect crystal's. Glassy ones have 0.15 to 0.4 of it, and some lie between.", "The hybrid's gaps of these glasses can miss those of real films by about 2 eV either way. Silica's is 9.9 eV against a measured 8.9 (Afanas'ev and Stesmans, 2000), and MgO's barriers on GaN are 2.3 eV for holes and 0.1 for electrons, against a measured 1.2 and 2.8 (Supardan and colleagues, 2019)."], "against_photoemission": "This very pair wasn't compared. In the check's Ta₂O₅ on GaN, the insulator's conduction edge over the channel's valence edge is 0.78 eV above one group's measured value, and the barrier for holes is 0.44 eV above one group's measured value. This design may miss by another amount.", "quench_ps": 13.8, "partly_crystallised": false, "strongest_bragg_peak_of_the_cations": 0.19, "barriers_ev": {"electrons": 1.358, "holes": 1.904}, "r2scan_gap_at_one_k_point_ev": 1.868, "largest_force_left_ev_angstrom": 0.261, "structure_from_learned_potential": {"lattice_angstrom": [[9.567, 5.524, 0.0], [-9.567, 5.524, 0.0], [0.0, 0.0, 48.663]], "sites_fractional": [["Ga", 0.9984, 0.5018, 0.577], ["Ga", 0.1651, 0.8342, 0.579], ["Ga", 0.9988, 0.9998, 0.5762], ["Ga", 0.1697, 0.338, 0.575], ["Ga", 0.3337, 0.6705, 0.5758], ["Ga", 0.3373, 0.1724, 0.5784], ["Ga", 0.5014, 0.5045, 0.5757], ["Ga", 0.6683, 0.8395, 0.5739], ["Ga", 0.4995, 0.0054, 0.5752], ["Ga", 0.6675, 0.3363, 0.5763], ["Ga", 0.8378, 0.6736, 0.5781], ["Ga", 0.8338, 0.1691, 0.5743], ["N", 0.1653, 0.6658, 0.5637], ["N", 0.3321, 0.0046, 0.5643], ["N", 0.1683, 0.1676, 0.5643], ["N", 0.3357, 0.5047, 0.5623], ["N", 0.4997, 0.8385, 0.5624], ["N", 0.5012, 0.3374, 0.5633], ["N", 0.6703, 0.671, 0.5638], ["N", 0.8354, 0.0037, 0.5618], ["N", 0.6677, 0.1717, 0.5624], ["N", 0.8331, 0.5051, 0.5638], ["N", 0.0001, 0.8346, 0.5632], ["N", 0.0014, 0.3367, 0.5634], ["Ga", 0.1663, 0.6667, 0.5237], ["Ga", 0.3322, 0.0003, 0.5239], ["Ga", 0.1672, 0.1662, 0.5237], ["Ga", 0.3339, 0.501, 0.5228], ["Ga", 0.4995, 0.8339, 0.5227], ["Ga", 0.4998, 0.3333, 0.5234], ["Ga", 0.6679, 0.6668, 0.5234], ["Ga", 0.8342, 0.0005, 0.5224], ["Ga", 0.6665, 0.1674, 0.5227], ["Ga", 0.8334, 0.5011, 0.5236], ["Ga", 0.0001, 0.8329, 0.5236], ["Ga", 0.0004, 0.3344, 0.5231], ["N", 0.0, 0.5, 0.51], ["N", 0.1667, 0.8333, 0.51], ["N", 0.0, 0.0, 0.51], ["N", 0.1667, 0.3333, 0.51], ["N", 0.3333, 0.6667, 0.51], ["N", 0.3333, 0.1667, 0.51], ["N", 0.5, 0.5, 0.51], ["N", 0.6667, 0.8333, 0.51], ["N", 0.5, 0.0, 0.51], ["N", 0.6667, 0.3333, 0.51], ["N", 0.8333, 0.6667, 0.51], ["N", 0.8333, 0.1667, 0.51], ["Ga", 0.0, 0.5, 0.4698], ["Ga", 0.1667, 0.8333, 0.4698], ["Ga", 0.0, 0.0, 0.4698], ["Ga", 0.1667, 0.3333, 0.4698], ["Ga", 0.3333, 0.6667, 0.4698], ["Ga", 0.3333, 0.1667, 0.4698], ["Ga", 0.5, 0.5, 0.4698], ["Ga", 0.6667, 0.8333, 0.4698], ["Ga", 0.5, 0.0, 0.4698], ["Ga", 0.6667, 0.3333, 0.4698], ["Ga", 0.8333, 0.6667, 0.4698], ["Ga", 0.8333, 0.1667, 0.4698], ["N", 0.1667, 0.6667, 0.4567], ["N", 0.3333, 1.0, 0.4567], ["N", 0.1667, 0.1667, 0.4567], ["N", 0.3333, 0.5, 0.4567], ["N", 0.5, 0.8333, 0.4567], ["N", 0.5, 0.3333, 0.4567], ["N", 0.6667, 0.6667, 0.4567], ["N", 0.8333, 1.0, 0.4567], ["N", 0.6667, 0.1667, 0.4567], ["N", 0.8333, 0.5, 0.4567], ["N", 0.0, 0.8333, 0.4567], ["N", 1.0, 0.3333, 0.4567], ["Ga", 0.1667, 0.6667, 0.4165], ["Ga", 0.3333, 1.0, 0.4165], ["Ga", 0.1667, 0.1667, 0.4165], ["Ga", 0.3333, 0.5, 0.4165], ["Ga", 0.5, 0.8333, 0.4165], ["Ga", 0.5, 0.3333, 0.4165], ["Ga", 0.6667, 0.6667, 0.4165], ["Ga", 0.8333, 1.0, 0.4165], ["Ga", 0.6667, 0.1667, 0.4165], ["Ga", 0.8333, 0.5, 0.4165], ["Ga", 0.0, 0.8333, 0.4165], ["Ga", 1.0, 0.3333, 0.4165], ["N", 0.0, 0.5, 0.4033], ["N", 0.1667, 0.8333, 0.4033], ["N", 0.0, 0.0, 0.4033], ["N", 0.1667, 0.3333, 0.4033], ["N", 0.3333, 0.6667, 0.4033], ["N", 0.3333, 0.1667, 0.4033], ["N", 0.5, 0.5, 0.4033], ["N", 0.6667, 0.8333, 0.4033], ["N", 0.5, 0.0, 0.4033], ["N", 0.6667, 0.3333, 0.4033], ["N", 0.8333, 0.6667, 0.4033], ["N", 0.8333, 0.1667, 0.4033], ["Ga", 0.0, 0.5, 0.3631], ["Ga", 0.1667, 0.8333, 0.3631], ["Ga", 0.0, 0.0, 0.3631], ["Ga", 0.1667, 0.3333, 0.3631], ["Ga", 0.3333, 0.6667, 0.3631], ["Ga", 0.3333, 0.1667, 0.3631], ["Ga", 0.5, 0.5, 0.3631], ["Ga", 0.6667, 0.8333, 0.3631], ["Ga", 0.5, 0.0, 0.3631], ["Ga", 0.6667, 0.3333, 0.3631], ["Ga", 0.8333, 0.6667, 0.3631], ["Ga", 0.8333, 0.1667, 0.3631], ["N", 0.1667, 0.6667, 0.3499], ["N", 0.3333, 1.0, 0.3499], ["N", 0.1667, 0.1667, 0.3499], ["N", 0.3333, 0.5, 0.3499], ["N", 0.5, 0.8333, 0.3499], ["N", 0.5, 0.3333, 0.3499], ["N", 0.6667, 0.6667, 0.3499], ["N", 0.8333, 1.0, 0.3499], ["N", 0.6667, 0.1667, 0.3499], ["N", 0.8333, 0.5, 0.3499], ["N", 0.0, 0.8333, 0.3499], ["N", 1.0, 0.3333, 0.3499], ["H", 0.3333, 1.0, 0.329], ["H", 0.1667, 0.1667, 0.329], ["H", 0.3333, 0.5, 0.329], ["H", 0.5, 0.8333, 0.329], ["H", 0.6667, 0.6667, 0.329], ["H", 0.6667, 0.1667, 0.329], ["H", 0.8333, 0.5, 0.329], ["H", 0.0, 0.8333, 0.329], ["H", 1.0, 0.3333, 0.329], ["Ga", 0.0006, 0.5078, 0.0023], ["Ga", 0.1694, 0.8361, 0.0011], ["Ga", 0.9764, 0.9787, 0.0002], ["Ga", 0.1619, 0.3336, 0.9993], ["Ga", 0.342, 0.6724, 0.9982], ["Ga", 0.3295, 0.1673, 0.9988], ["Ga", 0.504, 0.5151, 0.0007], ["Ga", 0.6677, 0.8077, 0.9953], ["Ga", 0.5028, 0.0007, 0.0002], ["Ga", 0.6656, 0.3387, 0.0017], ["Ga", 0.8369, 0.686, 0.0015], ["Ga", 0.8287, 0.1664, 0.0012], ["N", 0.172, 0.6701, 0.0131], ["N", 0.3363, 0.0041, 0.013], ["N", 0.1553, 0.1599, 0.0099], ["N", 0.3264, 0.4983, 0.0125], ["N", 0.5083, 0.8358, 0.0116], ["N", 0.4946, 0.3383, 0.0122], ["N", 0.6691, 0.6616, 0.0173], ["N", 0.8236, 0.9998, 0.0129], ["N", 0.6652, 0.1699, 0.0137], ["N", 0.8331, 0.5094, 0.0124], ["N", 0.0101, 0.8365, 0.0156], ["N", 0.9974, 0.3358, 0.0132], ["Ga", 0.1686, 0.6677, 0.0532], ["Ga", 0.334, 0.0007, 0.0531], ["Ga", 0.1647, 0.1652, 0.0521], ["Ga", 0.3324, 0.5003, 0.0528], ["Ga", 0.5026, 0.8335, 0.052], ["Ga", 0.4989, 0.3347, 0.0528], ["Ga", 0.667, 0.6671, 0.0551], ["Ga", 0.8309, 0.9987, 0.0527], ["Ga", 0.6664, 0.1663, 0.0536], ["Ga", 0.8329, 0.5021, 0.0532], ["Ga", 0.0013, 0.8336, 0.0545], ["Ga", 0.9999, 0.3331, 0.0534], ["N", 0.0, 0.5, 0.0665], ["N", 0.1667, 0.8333, 0.0665], ["N", 0.0, 0.0, 0.0665], ["N", 0.1667, 0.3333, 0.0665], ["N", 0.3333, 0.6667, 0.0665], ["N", 0.3333, 0.1667, 0.0665], ["N", 0.5, 0.5, 0.0665], ["N", 0.6667, 0.8333, 0.0665], ["N", 0.5, 0.0, 0.0665], ["N", 0.6667, 0.3333, 0.0665], ["N", 0.8333, 0.6667, 0.0665], ["N", 0.8333, 0.1667, 0.0665], ["Ga", 0.0, 0.5, 0.1067], ["Ga", 0.1667, 0.8333, 0.1067], ["Ga", 0.0, 0.0, 0.1067], ["Ga", 0.1667, 0.3333, 0.1067], ["Ga", 0.3333, 0.6667, 0.1067], ["Ga", 0.3333, 0.1667, 0.1067], ["Ga", 0.5, 0.5, 0.1067], ["Ga", 0.6667, 0.8333, 0.1067], ["Ga", 0.5, 0.0, 0.1067], ["Ga", 0.6667, 0.3333, 0.1067], ["Ga", 0.8333, 0.6667, 0.1067], ["Ga", 0.8333, 0.1667, 0.1067], ["N", 0.1667, 0.6667, 0.1199], ["N", 0.3333, 1.0, 0.1199], ["N", 0.1667, 0.1667, 0.1199], ["N", 0.3333, 0.5, 0.1199], ["N", 0.5, 0.8333, 0.1199], ["N", 0.5, 0.3333, 0.1199], ["N", 0.6667, 0.6667, 0.1199], ["N", 0.8333, 1.0, 0.1199], ["N", 0.6667, 0.1667, 0.1199], ["N", 0.8333, 0.5, 0.1199], ["N", 0.0, 0.8333, 0.1199], ["N", 1.0, 0.3333, 0.1199], ["Ga", 0.1667, 0.6667, 0.1601], ["Ga", 0.3333, 1.0, 0.1601], ["Ga", 0.1667, 0.1667, 0.1601], ["Ga", 0.3333, 0.5, 0.1601], ["Ga", 0.5, 0.8333, 0.1601], ["Ga", 0.5, 0.3333, 0.1601], ["Ga", 0.6667, 0.6667, 0.1601], ["Ga", 0.8333, 1.0, 0.1601], ["Ga", 0.6667, 0.1667, 0.1601], ["Ga", 0.8333, 0.5, 0.1601], ["Ga", 0.0, 0.8333, 0.1601], ["Ga", 1.0, 0.3333, 0.1601], ["N", 0.0, 0.5, 0.1733], ["N", 0.1667, 0.8333, 0.1733], ["N", 0.0, 0.0, 0.1733], ["N", 0.1667, 0.3333, 0.1733], ["N", 0.3333, 0.6667, 0.1733], ["N", 0.3333, 0.1667, 0.1733], ["N", 0.5, 0.5, 0.1733], ["N", 0.6667, 0.8333, 0.1733], ["N", 0.5, 0.0, 0.1733], ["N", 0.6667, 0.3333, 0.1733], ["N", 0.8333, 0.6667, 0.1733], ["N", 0.8333, 0.1667, 0.1733], ["Ga", 0.0, 0.5, 0.2135], ["Ga", 0.1667, 0.8333, 0.2135], ["Ga", 0.0, 0.0, 0.2135], ["Ga", 0.1667, 0.3333, 0.2135], ["Ga", 0.3333, 0.6667, 0.2135], ["Ga", 0.3333, 0.1667, 0.2135], ["Ga", 0.5, 0.5, 0.2135], ["Ga", 0.6667, 0.8333, 0.2135], ["Ga", 0.5, 0.0, 0.2135], ["Ga", 0.6667, 0.3333, 0.2135], ["Ga", 0.8333, 0.6667, 0.2135], ["Ga", 0.8333, 0.1667, 0.2135], ["N", 0.1667, 0.6667, 0.2266], ["N", 0.3333, 1.0, 0.2266], ["N", 0.1667, 0.1667, 0.2266], ["N", 0.3333, 0.5, 0.2266], ["N", 0.5, 0.8333, 0.2266], ["N", 0.5, 0.3333, 0.2266], ["N", 0.6667, 0.6667, 0.2266], ["N", 0.8333, 1.0, 0.2266], ["N", 0.6667, 0.1667, 0.2266], ["N", 0.8333, 0.5, 0.2266], ["N", 0.0, 0.8333, 0.2266], ["N", 1.0, 0.3333, 0.2266], ["H", 0.3333, 1.0, 0.2476], ["H", 0.1667, 0.1667, 0.2476], ["H", 0.3333, 0.5, 0.2476], ["H", 0.5, 0.8333, 0.2476], ["H", 0.6667, 0.6667, 0.2476], ["H", 0.6667, 0.1667, 0.2476], ["H", 0.8333, 0.5, 0.2476], ["H", 0.0, 0.8333, 0.2476], ["H", 1.0, 0.3333, 0.2476], ["O", 0.725, 0.3318, 0.8609], ["Ta", 0.5046, 0.6822, 0.6356], ["Ta", 0.5018, 0.177, 0.943], ["O", 0.3542, 0.0086, 0.9187], ["Ba", 0.5751, 0.5441, 0.6964], ["Ba", 0.6852, 0.8469, 0.7778], ["O", 0.8414, 0.8293, 0.9766], ["Ba", 0.9866, 0.2988, 0.6525], ["O", 0.3346, 0.7158, 0.9614], ["O", 0.4327, 0.6034, 0.7708], ["O", 0.3684, 0.0205, 0.778], ["Ta", 0.5298, 0.2226, 0.6455], ["O", 0.5112, 0.0069, 0.8593], ["O", 0.8015, 0.5091, 0.9016], ["O", 0.647, 0.3026, 0.9649], ["O", 0.9654, 0.5729, 0.6651], ["O", 0.9199, 0.2682, 0.7063], ["O", 0.0011, 0.5926, 0.856], ["O", 0.8125, 0.0002, 0.657], ["O", 0.1516, 0.8138, 0.6147], ["Ta", 0.3244, 0.3504, 0.6378], ["O", 0.1505, 0.359, 0.9596], ["O", 0.3099, 0.4671, 0.8444], ["O", 0.1524, 0.9031, 0.7365], ["O", 0.4406, 0.1113, 0.7196], ["O", 0.668, 0.3432, 0.6145], ["O", 0.9661, 0.9697, 0.6128], ["O", 0.9532, 0.6088, 0.7591], ["O", 0.3411, 0.1697, 0.9606], ["Ba", 0.1843, 0.0847, 0.7976], ["O", 0.486, 0.3943, 0.7425], ["O", 0.6988, 0.3953, 0.6644], ["Ba", 0.804, 0.4167, 0.721], ["O", 0.9867, 0.3366, 0.7641], ["O", 0.5233, 0.6815, 0.8223], ["O", 0.3646, 0.6833, 0.6131], ["O", 0.1912, 0.3469, 0.6124], ["O", 0.1671, 0.2379, 0.7381], ["Ta", 0.5792, 0.1166, 0.7832], ["Ta", 0.6633, 0.0165, 0.6334], ["Ta", 0.897, 0.4461, 0.8783], ["O", 0.7512, 0.841, 0.8597], ["O", 0.9857, 0.34, 0.8558], ["Ta", 0.2918, 0.8369, 0.9406], ["O", 0.942, 0.8615, 0.7805], ["O", 0.6669, 0.1486, 0.6588], ["O", 0.9601, 0.3723, 0.9091], ["O", 0.179, 0.249, 0.6615], ["O", 0.4811, 0.0074, 0.9615], ["O", 0.5438, 0.9776, 0.7542], ["Ba", 0.9314, 0.4601, 0.8016], ["O", 0.2677, 0.9982, 0.8414], ["O", 0.8458, 0.0387, 0.7432], ["Ta", 0.6047, 0.3796, 0.894], ["O", 0.6783, 0.7102, 0.6549], ["O", 0.4484, 0.3204, 0.6638], ["Ta", 0.1487, 0.3274, 0.8621], ["O", 0.3943, 0.0598, 0.6607], ["Ta", 0.9851, 0.3514, 0.9467], ["Ba", 0.6369, 0.9852, 0.7037], ["O", 0.8479, 0.1888, 0.9623], ["Ba", 0.7632, 0.0766, 0.8556], ["Ta", 0.8402, 0.5141, 0.637], ["Ba", 0.24, 0.7811, 0.6558], ["Ta", 0.4508, 0.1241, 0.8475], ["O", 0.357, 0.8285, 0.7139], ["O", 0.5292, 0.2067, 0.8139], ["Ta", 0.3398, 0.543, 0.8057], ["O", 0.5923, 0.5338, 0.8757], ["O", 0.6826, 0.0607, 0.8045], ["Ba", 0.2733, 0.762, 0.86], ["O", 0.1019, 0.1535, 0.8507], ["O", 0.9918, 0.8835, 0.6679], ["O", 0.5366, 0.6411, 0.9719], ["O", 0.3458, 0.5115, 0.7176], ["O", 0.4913, 0.3563, 0.9239], ["O", 0.4736, 0.7181, 0.8827], ["O", 0.6166, 0.2241, 0.9101], ["Ta", 0.3415, 0.422, 0.7486], ["O", 0.3799, 0.5291, 0.6582], ["Ta", 0.9656, 0.7761, 0.75], ["Ta", 0.9835, 0.2205, 0.7377], ["O", 0.3744, 0.2202, 0.6166], ["Ba", 0.3925, 0.5546, 0.9288], ["Ta", 0.5825, 0.6844, 0.8598], ["O", 0.9868, 0.498, 0.9639], ["Ta", 0.8643, 0.8668, 0.6434], ["O", 0.2599, 0.3613, 0.7901], ["O", 0.5234, 0.0323, 0.6131], ["O", 0.524, 0.8448, 0.6558], ["O", 0.4927, 0.5191, 0.6136], ["O", 0.22, 0.7185, 0.9115], ["O", 0.9532, 0.4684, 0.6145], ["Ba", 0.2002, 0.1035, 0.9057], ["O", 0.8349, 0.6671, 0.6183], ["O", 0.6602, 0.8461, 0.6121], ["O", 0.7014, 0.2795, 0.7663], ["O", 0.8147, 0.7211, 0.7274], ["Ba", 0.2197, 0.0948, 0.6926], ["O", 0.2167, 0.6047, 0.808], ["O", 0.8169, 0.1448, 0.6118], ["Ta", 0.3559, 0.9516, 0.7388], ["O", 0.4363, 0.2492, 0.8721], ["O", 0.1543, 0.8358, 0.9625], ["O", 0.1936, 0.3312, 0.8982]]}, "structure_after_r2scan": {"lattice_angstrom": [[9.567, 5.524, 0.0], [-9.567, 5.524, 0.0], [0.0, 0.0, 48.663]], "sites_fractional": [["Ga", 0.998, 0.4992, 0.5768], ["Ga", 0.1655, 0.833, 0.5789], ["Ga", 0.9986, 0.9979, 0.5763], ["Ga", 0.1693, 0.336, 0.5753], ["Ga", 0.3333, 0.6684, 0.5756], ["Ga", 0.3369, 0.1703, 0.5781], ["Ga", 0.5009, 0.5021, 0.5755], ["Ga", 0.6682, 0.8372, 0.5736], ["Ga", 0.5001, 0.0042, 0.5751], ["Ga", 0.6674, 0.3344, 0.576], ["Ga", 0.8374, 0.6713, 0.5778], ["Ga", 0.8341, 0.1672, 0.5746], ["N", 0.1651, 0.6644, 0.5637], ["N", 0.3328, 0.0033, 0.5642], ["N", 0.1681, 0.1661, 0.5644], ["N", 0.3352, 0.5026, 0.5624], ["N", 0.4997, 0.8369, 0.5625], ["N", 0.5011, 0.3355, 0.5633], ["N", 0.6699, 0.6688, 0.5637], ["N", 0.8354, 0.0019, 0.5619], ["N", 0.6685, 0.1702, 0.5624], ["N", 0.8332, 0.5035, 0.5638], ["N", 0.9999, 0.833, 0.5633], ["N", 0.0015, 0.3347, 0.5634], ["Ga", 0.1662, 0.6666, 0.5237], ["Ga", 0.3324, 0.0003, 0.5238], ["Ga", 0.1671, 0.166, 0.5237], ["Ga", 0.3336, 0.5006, 0.5228], ["Ga", 0.4995, 0.8338, 0.5227], ["Ga", 0.4998, 0.3331, 0.5233], ["Ga", 0.6679, 0.6665, 0.5233], ["Ga", 0.8343, 0.0004, 0.5225], ["Ga", 0.6668, 0.1672, 0.5227], ["Ga", 0.8334, 0.501, 0.5235], ["Ga", 1.0, 0.8328, 0.5236], ["Ga", 0.0005, 0.3341, 0.5232], ["N", 0.0, 0.5, 0.51], ["N", 0.1667, 0.8333, 0.51], ["N", 0.0, 0.0, 0.51], ["N", 0.1667, 0.3333, 0.51], ["N", 0.3333, 0.6667, 0.51], ["N", 0.3333, 0.1667, 0.51], ["N", 0.5, 0.5, 0.51], ["N", 0.6667, 0.8333, 0.51], ["N", 0.5, 0.0, 0.51], ["N", 0.6667, 0.3333, 0.51], ["N", 0.8333, 0.6667, 0.51], ["N", 0.8333, 0.1667, 0.51], ["Ga", 0.0, 0.5, 0.4698], ["Ga", 0.1667, 0.8333, 0.4698], ["Ga", 0.0, 0.0, 0.4698], ["Ga", 0.1667, 0.3333, 0.4698], ["Ga", 0.3333, 0.6667, 0.4698], ["Ga", 0.3333, 0.1667, 0.4698], ["Ga", 0.5, 0.5, 0.4698], ["Ga", 0.6667, 0.8333, 0.4698], ["Ga", 0.5, 0.0, 0.4698], ["Ga", 0.6667, 0.3333, 0.4698], ["Ga", 0.8333, 0.6667, 0.4698], ["Ga", 0.8333, 0.1667, 0.4698], ["N", 0.1667, 0.6667, 0.4567], ["N", 0.3333, 1.0, 0.4567], ["N", 0.1667, 0.1667, 0.4567], ["N", 0.3333, 0.5, 0.4567], ["N", 0.5, 0.8333, 0.4567], ["N", 0.5, 0.3333, 0.4567], ["N", 0.6667, 0.6667, 0.4567], ["N", 0.8333, 1.0, 0.4567], ["N", 0.6667, 0.1667, 0.4567], ["N", 0.8333, 0.5, 0.4567], ["N", 0.0, 0.8333, 0.4567], ["N", 1.0, 0.3333, 0.4567], ["Ga", 0.1667, 0.6667, 0.4165], ["Ga", 0.3333, 1.0, 0.4165], ["Ga", 0.1667, 0.1667, 0.4165], ["Ga", 0.3333, 0.5, 0.4165], ["Ga", 0.5, 0.8333, 0.4165], ["Ga", 0.5, 0.3333, 0.4165], ["Ga", 0.6667, 0.6667, 0.4165], ["Ga", 0.8333, 1.0, 0.4165], ["Ga", 0.6667, 0.1667, 0.4165], ["Ga", 0.8333, 0.5, 0.4165], ["Ga", 0.0, 0.8333, 0.4165], ["Ga", 1.0, 0.3333, 0.4165], ["N", 0.0, 0.5, 0.4033], ["N", 0.1667, 0.8333, 0.4033], ["N", 0.0, 0.0, 0.4033], ["N", 0.1667, 0.3333, 0.4033], ["N", 0.3333, 0.6667, 0.4033], ["N", 0.3333, 0.1667, 0.4033], ["N", 0.5, 0.5, 0.4033], ["N", 0.6667, 0.8333, 0.4033], ["N", 0.5, 0.0, 0.4033], ["N", 0.6667, 0.3333, 0.4033], ["N", 0.8333, 0.6667, 0.4033], ["N", 0.8333, 0.1667, 0.4033], ["Ga", 0.0, 0.5, 0.3631], ["Ga", 0.1667, 0.8333, 0.3631], ["Ga", 0.0, 0.0, 0.3631], ["Ga", 0.1667, 0.3333, 0.3631], ["Ga", 0.3333, 0.6667, 0.3631], ["Ga", 0.3333, 0.1667, 0.3631], ["Ga", 0.5, 0.5, 0.3631], ["Ga", 0.6667, 0.8333, 0.3631], ["Ga", 0.5, 0.0, 0.3631], ["Ga", 0.6667, 0.3333, 0.3631], ["Ga", 0.8333, 0.6667, 0.3631], ["Ga", 0.8333, 0.1667, 0.3631], ["N", 0.1667, 0.6667, 0.3499], ["N", 0.3333, 1.0, 0.3499], ["N", 0.1667, 0.1667, 0.3499], ["N", 0.3333, 0.5, 0.3499], ["N", 0.5, 0.8333, 0.3499], ["N", 0.5, 0.3333, 0.3499], ["N", 0.6667, 0.6667, 0.3499], ["N", 0.8333, 1.0, 0.3499], ["N", 0.6667, 0.1667, 0.3499], ["N", 0.8333, 0.5, 0.3499], ["N", 0.0, 0.8333, 0.3499], ["N", 1.0, 0.3333, 0.3499], ["H", 0.3333, 1.0, 0.329], ["H", 0.1667, 0.1667, 0.329], ["H", 0.3333, 0.5, 0.329], ["H", 0.5, 0.8333, 0.329], ["H", 0.6667, 0.6667, 0.329], ["H", 0.6667, 0.1667, 0.329], ["H", 0.8333, 0.5, 0.329], ["H", 0.0, 0.8333, 0.329], ["H", 1.0, 0.3333, 0.329], ["Ga", 0.0004, 0.5053, 0.0019], ["Ga", 0.1702, 0.835, 0.0014], ["Ga", 0.9779, 0.9777, 0.0002], ["Ga", 0.1628, 0.3312, 0.0004], ["Ga", 0.3409, 0.6694, 0.998], ["Ga", 0.3317, 0.167, 0.999], ["Ga", 0.5064, 0.5138, 0.0014], ["Ga", 0.6693, 0.8065, 0.9952], ["Ga", 0.5029, 0.9984, 0.0008], ["Ga", 0.6659, 0.3356, 0.0018], ["Ga", 0.8383, 0.6846, 0.0012], ["Ga", 0.8286, 0.163, 0.0015], ["N", 0.1718, 0.668, 0.0129], ["N", 0.3368, 0.003, 0.0132], ["N", 0.1568, 0.1581, 0.0103], ["N", 0.3281, 0.4974, 0.0127], ["N", 0.5078, 0.8325, 0.0114], ["N", 0.4967, 0.3374, 0.0125], ["N", 0.672, 0.6624, 0.0174], ["N", 0.8245, 0.997, 0.0132], ["N", 0.6657, 0.1673, 0.014], ["N", 0.8335, 0.5077, 0.0121], ["N", 0.0104, 0.835, 0.0155], ["N", 0.9974, 0.3339, 0.0133], ["Ga", 0.1684, 0.6674, 0.0531], ["Ga", 0.3339, 0.0005, 0.0532], ["Ga", 0.1648, 0.1646, 0.0523], ["Ga", 0.3326, 0.5004, 0.0531], ["Ga", 0.5025, 0.8329, 0.052], ["Ga", 0.4992, 0.3345, 0.053], ["Ga", 0.6675, 0.6674, 0.0552], ["Ga", 0.8309, 0.9984, 0.0529], ["Ga", 0.6664, 0.1659, 0.0538], ["Ga", 0.833, 0.5022, 0.0531], ["Ga", 0.0012, 0.8334, 0.0545], ["Ga", 0.9996, 0.333, 0.0535], ["N", 0.0, 0.5, 0.0665], ["N", 0.1667, 0.8333, 0.0665], ["N", 0.0, 0.0, 0.0665], ["N", 0.1667, 0.3333, 0.0665], ["N", 0.3333, 0.6667, 0.0665], ["N", 0.3333, 0.1667, 0.0665], ["N", 0.5, 0.5, 0.0665], ["N", 0.6667, 0.8333, 0.0665], ["N", 0.5, 0.0, 0.0665], ["N", 0.6667, 0.3333, 0.0665], ["N", 0.8333, 0.6667, 0.0665], ["N", 0.8333, 0.1667, 0.0665], ["Ga", 0.0, 0.5, 0.1067], ["Ga", 0.1667, 0.8333, 0.1067], ["Ga", 0.0, 0.0, 0.1067], ["Ga", 0.1667, 0.3333, 0.1067], ["Ga", 0.3333, 0.6667, 0.1067], ["Ga", 0.3333, 0.1667, 0.1067], ["Ga", 0.5, 0.5, 0.1067], ["Ga", 0.6667, 0.8333, 0.1067], ["Ga", 0.5, 0.0, 0.1067], ["Ga", 0.6667, 0.3333, 0.1067], ["Ga", 0.8333, 0.6667, 0.1067], ["Ga", 0.8333, 0.1667, 0.1067], ["N", 0.1667, 0.6667, 0.1199], ["N", 0.3333, 1.0, 0.1199], ["N", 0.1667, 0.1667, 0.1199], ["N", 0.3333, 0.5, 0.1199], ["N", 0.5, 0.8333, 0.1199], ["N", 0.5, 0.3333, 0.1199], ["N", 0.6667, 0.6667, 0.1199], ["N", 0.8333, 1.0, 0.1199], ["N", 0.6667, 0.1667, 0.1199], ["N", 0.8333, 0.5, 0.1199], ["N", 0.0, 0.8333, 0.1199], ["N", 1.0, 0.3333, 0.1199], ["Ga", 0.1667, 0.6667, 0.1601], ["Ga", 0.3333, 1.0, 0.1601], ["Ga", 0.1667, 0.1667, 0.1601], ["Ga", 0.3333, 0.5, 0.1601], ["Ga", 0.5, 0.8333, 0.1601], ["Ga", 0.5, 0.3333, 0.1601], ["Ga", 0.6667, 0.6667, 0.1601], ["Ga", 0.8333, 1.0, 0.1601], ["Ga", 0.6667, 0.1667, 0.1601], ["Ga", 0.8333, 0.5, 0.1601], ["Ga", 0.0, 0.8333, 0.1601], ["Ga", 1.0, 0.3333, 0.1601], ["N", 0.0, 0.5, 0.1733], ["N", 0.1667, 0.8333, 0.1733], ["N", 0.0, 0.0, 0.1733], ["N", 0.1667, 0.3333, 0.1733], ["N", 0.3333, 0.6667, 0.1733], ["N", 0.3333, 0.1667, 0.1733], ["N", 0.5, 0.5, 0.1733], ["N", 0.6667, 0.8333, 0.1733], ["N", 0.5, 0.0, 0.1733], ["N", 0.6667, 0.3333, 0.1733], ["N", 0.8333, 0.6667, 0.1733], ["N", 0.8333, 0.1667, 0.1733], ["Ga", 0.0, 0.5, 0.2135], ["Ga", 0.1667, 0.8333, 0.2135], ["Ga", 0.0, 0.0, 0.2135], ["Ga", 0.1667, 0.3333, 0.2135], ["Ga", 0.3333, 0.6667, 0.2135], ["Ga", 0.3333, 0.1667, 0.2135], ["Ga", 0.5, 0.5, 0.2135], ["Ga", 0.6667, 0.8333, 0.2135], ["Ga", 0.5, 0.0, 0.2135], ["Ga", 0.6667, 0.3333, 0.2135], ["Ga", 0.8333, 0.6667, 0.2135], ["Ga", 0.8333, 0.1667, 0.2135], ["N", 0.1667, 0.6667, 0.2266], ["N", 0.3333, 1.0, 0.2266], ["N", 0.1667, 0.1667, 0.2266], ["N", 0.3333, 0.5, 0.2266], ["N", 0.5, 0.8333, 0.2266], ["N", 0.5, 0.3333, 0.2266], ["N", 0.6667, 0.6667, 0.2266], ["N", 0.8333, 1.0, 0.2266], ["N", 0.6667, 0.1667, 0.2266], ["N", 0.8333, 0.5, 0.2266], ["N", 0.0, 0.8333, 0.2266], ["N", 1.0, 0.3333, 0.2266], ["H", 0.3333, 1.0, 0.2476], ["H", 0.1667, 0.1667, 0.2476], ["H", 0.3333, 0.5, 0.2476], ["H", 0.5, 0.8333, 0.2476], ["H", 0.6667, 0.6667, 0.2476], ["H", 0.6667, 0.1667, 0.2476], ["H", 0.8333, 0.5, 0.2476], ["H", 0.0, 0.8333, 0.2476], ["H", 1.0, 0.3333, 0.2476], ["O", 0.7348, 0.2854, 0.8604], ["Ta", 0.5021, 0.6744, 0.6351], ["Ta", 0.5016, 0.1703, 0.9433], ["O", 0.3574, 0.0044, 0.9197], ["Ba", 0.5739, 0.534, 0.6948], ["Ba", 0.6854, 0.8002, 0.7751], ["O", 0.844, 0.829, 0.9759], ["Ba", 0.983, 0.2927, 0.6539], ["O", 0.3314, 0.7012, 0.9604], ["O", 0.4442, 0.5505, 0.7703], ["O", 0.3541, 0.9579, 0.7775], ["Ta", 0.53, 0.2164, 0.6449], ["O", 0.5161, 0.9606, 0.8628], ["O", 0.8159, 0.4816, 0.8991], ["O", 0.6488, 0.2936, 0.9653], ["O", 0.9647, 0.565, 0.6642], ["O", 0.9065, 0.2423, 0.7113], ["O", 0.0075, 0.552, 0.8533], ["O", 0.8106, 0.9925, 0.6569], ["O", 0.1553, 0.8166, 0.6146], ["Ta", 0.3188, 0.3405, 0.6382], ["O", 0.1504, 0.3504, 0.961], ["O", 0.3224, 0.4092, 0.8427], ["O", 0.148, 0.8526, 0.7334], ["O", 0.4435, 0.0677, 0.7198], ["O", 0.668, 0.338, 0.6142], ["O", 0.9674, 0.9666, 0.6131], ["O", 0.9445, 0.5603, 0.7581], ["O", 0.3498, 0.1774, 0.9611], ["Ba", 0.1862, 0.0336, 0.8003], ["O", 0.4874, 0.3472, 0.737], ["O", 0.6956, 0.3885, 0.664], ["Ba", 0.7496, 0.3614, 0.7238], ["O", 0.9782, 0.2584, 0.7712], ["O", 0.5244, 0.6431, 0.8215], ["O", 0.3609, 0.6766, 0.6131], ["O", 0.1878, 0.3413, 0.6129], ["O", 0.1625, 0.1974, 0.7369], ["Ta", 0.5644, 0.0555, 0.7842], ["Ta", 0.6632, 0.011, 0.6333], ["Ta", 0.9064, 0.4101, 0.877], ["O", 0.7415, 0.8024, 0.8622], ["O", 0.9997, 0.3022, 0.8565], ["Ta", 0.2932, 0.829, 0.9411], ["O", 0.9489, 0.8166, 0.7799], ["O", 0.6713, 0.1444, 0.6588], ["O", 0.983, 0.3589, 0.9089], ["O", 0.1752, 0.2362, 0.662], ["O", 0.4785, 0.9993, 0.9623], ["O", 0.5377, 0.9268, 0.754], ["Ba", 0.9363, 0.4185, 0.8009], ["O", 0.2646, 0.9493, 0.8487], ["O", 0.8441, 0.9916, 0.7399], ["Ta", 0.6166, 0.3542, 0.8926], ["O", 0.6758, 0.7044, 0.6548], ["O", 0.4444, 0.3095, 0.6638], ["Ta", 0.1563, 0.2783, 0.861], ["O", 0.3999, 0.0527, 0.6605], ["Ta", 0.9863, 0.3402, 0.9474], ["Ba", 0.6409, 0.968, 0.7024], ["O", 0.8475, 0.1772, 0.9626], ["Ba", 0.77, 0.0401, 0.8537], ["Ta", 0.839, 0.5083, 0.6364], ["Ba", 0.2387, 0.7703, 0.6546], ["Ta", 0.4517, 0.0761, 0.8515], ["O", 0.3601, 0.7863, 0.7121], ["O", 0.5038, 0.1355, 0.8155], ["Ta", 0.3466, 0.4908, 0.805], ["O", 0.6182, 0.4959, 0.8672], ["O", 0.6635, 0.9941, 0.8051], ["Ba", 0.2775, 0.7129, 0.8603], ["O", 0.0937, 0.1011, 0.8488], ["O", 0.9868, 0.8744, 0.6684], ["O", 0.5409, 0.6354, 0.9718], ["O", 0.3387, 0.471, 0.719], ["O", 0.5175, 0.3591, 0.9223], ["O", 0.4558, 0.6412, 0.883], ["O", 0.6225, 0.2035, 0.9113], ["Ta", 0.3446, 0.3727, 0.7474], ["O", 0.3783, 0.5215, 0.6583], ["Ta", 0.9629, 0.7298, 0.7487], ["Ta", 0.9769, 0.1772, 0.739], ["O", 0.3722, 0.214, 0.6165], ["Ba", 0.3899, 0.5108, 0.9317], ["Ta", 0.5807, 0.6384, 0.8588], ["O", 0.9858, 0.4881, 0.9635], ["Ta", 0.8635, 0.8593, 0.643], ["O", 0.2715, 0.3093, 0.7887], ["O", 0.525, 0.0308, 0.6131], ["O", 0.5222, 0.8386, 0.6552], ["O", 0.4919, 0.5139, 0.6135], ["O", 0.2123, 0.7244, 0.9104], ["O", 0.9528, 0.4637, 0.6141], ["Ba", 0.1617, 0.0166, 0.8987], ["O", 0.8352, 0.6642, 0.6183], ["O", 0.6589, 0.8397, 0.6119], ["O", 0.689, 0.2249, 0.7696], ["O", 0.8016, 0.6741, 0.7293], ["Ba", 0.2232, 0.0765, 0.6918], ["O", 0.2184, 0.5456, 0.8071], ["O", 0.818, 0.1405, 0.612], ["Ta", 0.3504, 0.9025, 0.7372], ["O", 0.4436, 0.2145, 0.8729], ["O", 0.1565, 0.8309, 0.9626], ["O", 0.1923, 0.2665, 0.8968]]}, "definitions": "The barrier for holes is the channel's valence edge less the insulator's, and that for electrons is the insulator's conduction edge less the channel's. By our own rule, the glass's valence edge passes over one filled level for every 20 anions, which in oxides usually puts it 0.2 to 0.7 eV under the highest, and with nitrogen can put it further. Its conduction edge passes over up to as many empty levels that are spread over fewer than ten atoms.", "run_times": ["r²SCAN and HSE06 on the channel's crystal (4 atoms): 11 s on 16 vCPUs (Intel Xeon).", "melt, quench and vibrations of the glass with PET-MAD, 6 runs (96 atoms): 1,093 to 2,024 s each on 4 vCPUs (AMD EPYC, Intel Xeon).", "r²SCAN relaxation of the glass in the DFT code, 6 runs (96 atoms): 195 to 939 s each on 16 vCPUs (AMD EPYC, Intel Xeon).", "levels of the glass in the DFT code, once with HSE06 and twice with dielectric-dependent PBE0, 6 runs (96 atoms): 274 to 909 s each on 16 vCPUs (AMD EPYC, Intel Xeon).", "melt and quench of the insulator on the channel with PET-MAD, 10 runs (273 atoms): 999 to 2,348 s each on 16 vCPUs (AMD EPYC, Intel Xeon).", "r²SCAN relaxation of the stack in the DFT code, 10 runs (363 atoms): 420 to 956 s each on 16 vCPUs (AMD EPYC, Intel Xeon)."]}